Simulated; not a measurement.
{"formula": "Mg5Te4S", "space_group": "P3m1", "property": "electronic permittivity and Born charges", "method": {"name": "HSE06 perturbation theory, with the ions held, on the structure from r²SCAN+rVV10", "program": "dft", "known_error": "In our tests of HSE06 on 19 crystals without moments, the electronic permittivity was typically 2% from the measured one, and at worst 35% too low."}, "notes": ["The indices and the reflectance, at normal incidence, hold well below the gap and above the vibrations, and the polarisability is by Clausius and Mossotti's relation. A single permittivity is a mean over directions, and the single index and the reflectance follow from the mean electronic permittivity. The principal indices are listed lowest first, and the birefringence is their spread.", "Tensors have x along a and y in the plane of a and b, and a Born tensor is that of the atom at its site's listed position, with a row for each direction of the field. An element's sites are numbered in the structure's order.", "The structure's stability wasn't tested in HSE06.", "The values leave out spin–orbit coupling.", "The remaining notes are on the crystal's structure and ground state.", "The gap in r²SCAN+rVV10 is typically 20 to 30% too narrow, by our tests.", "With spin–orbit coupling a gap in r²SCAN+rVV10 is usually too narrow, so it needn't be nearer the real one than the gap without."], "caution": "Some of these results are doubtful; see the notes after them.", "structure": {"cell": {"a": 4.452, "c": 36.175}, "sites": [["Mg", "1a", 0, 0, 0], ["Mg", "1a", 0, 0, 0.1863], ["Mg", "1a", 0, 0, 0.3727], ["Mg", "1a", 0, 0, 0.5818], ["Mg", "1a", 0, 0, 0.791], ["Mg", "1b", "1/3", "2/3", 0.0814], ["Mg", "1b", "1/3", "2/3", 0.2677], ["Mg", "1b", "1/3", "2/3", 0.4772], ["Mg", "1b", "1/3", "2/3", 0.6864], ["Mg", "1b", "1/3", "2/3", 0.8956], ["Te", "1a", 0, 0, 0.1091], ["Te", "1a", 0, 0, 0.2955], ["Te", "1a", 0, 0, 0.5046], ["Te", "1a", 0, 0, 0.7137], ["Te", "1a", 0, 0, 0.9228], ["Te", "1b", "1/3", "2/3", 0.4], ["Te", "1b", "1/3", "2/3", 0.6092], ["Te", "1b", "1/3", "2/3", 0.8183], ["S", "1b", "1/3", "2/3", 0.0144], ["S", "1b", "1/3", "2/3", 0.2007]], "relaxed_in": "r²SCAN+rVV10", "starting_structure": "a calculated one from the Alexandria database"}, "values": {"electronic_permittivity": 4.78, "refractive_index": 2.19, "principal_refractive_indices": [2.176, 2.176, 2.209], "birefringence": 0.033, "reflectance_below_the_gap": 0.139, "electronic_polarisability_Å3_per_formula_unit": 41.3, "electronic_permittivity_tensor": [[4.73, 0, 0], [0, 4.73, 0], [0, 0, 4.88]], "born_charges_e": [{"site": "Mg1", "mean": 2.18, "tensor": [[1.99, 0, 0], [0, 1.99, 0], [0, 0, 2.57]]}, {"site": "Mg2", "mean": 2.19, "tensor": [[1.99, 0, 0], [0, 1.99, 0], [0, 0, 2.6]]}, {"site": "Mg3", "mean": 1.88, "tensor": [[1.86, 0, 0], [0, 1.86, 0], [0, 0, 1.93]]}, {"site": "Mg4", "mean": 1.87, "tensor": [[1.85, 0, 0], [0, 1.85, 0], [0, 0, 1.91]]}, {"site": "Mg5", "mean": 1.87, "tensor": [[1.85, 0, 0], [0, 1.85, 0], [0, 0, 1.91]]}, {"site": "Mg6", "mean": 1.87, "tensor": [[1.89, 0, 0], [0, 1.89, 0], [0, 0, 1.83]]}, {"site": "Mg7", "mean": 1.86, "tensor": [[1.89, 0, 0], [0, 1.89, 0], [0, 0, 1.8]]}, {"site": "Mg8", "mean": 1.87, "tensor": [[1.85, 0, 0], [0, 1.85, 0], [0, 0, 1.91]]}, {"site": "Mg9", "mean": 1.87, "tensor": [[1.85, 0, 0], [0, 1.85, 0], [0, 0, 1.91]]}, {"site": "Mg10", "mean": 1.88, "tensor": [[1.85, 0, 0], [0, 1.85, 0], [0, 0, 1.94]]}, {"site": "Te1", "mean": -1.87, "tensor": [[-1.78, 0, 0], [0, -1.78, 0], [0, 0, -2.05]]}, {"site": "Te2", "mean": -1.89, "tensor": [[-1.81, 0, 0], [0, -1.81, 0], [0, 0, -2.05]]}, {"site": "Te3", "mean": -1.87, "tensor": [[-1.85, 0, 0], [0, -1.85, 0], [0, 0, -1.91]]}, {"site": "Te4", "mean": -1.87, "tensor": [[-1.85, 0, 0], [0, -1.85, 0], [0, 0, -1.91]]}, {"site": "Te5", "mean": -1.85, "tensor": [[-1.81, 0, 0], [0, -1.81, 0], [0, 0, -1.91]]}, {"site": "Te6", "mean": -1.87, "tensor": [[-1.85, 0, 0], [0, -1.85, 0], [0, 0, -1.91]]}, {"site": "Te7", "mean": -1.87, "tensor": [[-1.85, 0, 0], [0, -1.85, 0], [0, 0, -1.91]]}, {"site": "Te8", "mean": -1.87, "tensor": [[-1.85, 0, 0], [0, -1.85, 0], [0, 0, -1.91]]}, {"site": "S1", "mean": -2.19, "tensor": [[-2.1, 0, 0], [0, -2.1, 0], [0, 0, -2.38]]}, {"site": "S2", "mean": -2.19, "tensor": [[-2.1, 0, 0], [0, -2.1, 0], [0, 0, -2.38]]}]}, "ground_state": {"method": "r²SCAN+rVV10", "program": "dft", "energy_above_hull_meV_per_atom": 50, "magnetic_order": "none"}, "notes_on_the_results": {"notes": ["Those differ slightly, which adds to the error of any difference between the runs, and can by itself fail a check.", "The field's k-mesh was a little too coarse. So HSE06's response is corrected by two thirds of the change that r²SCAN shows from that mesh to a converged one, since HSE06's electronic permittivity changed by about that share in our tests. Uncorrected, the mean electronic permittivity is 4.71."]}, "run_times": {"this_property": ["HSE06 single point (20 atoms, 16 k-points): 36 s on 16 vCPUs (AMD EPYC).", "HSE06 DFPT permittivity and Born charges with their ground state (20 atoms, 16 k-points): 12 min on 32 vCPUs (AMD EPYC).", "r²SCAN DFPT permittivity and Born charges with their ground state (20 atoms, 16 k-points): 3.0 min on 16 vCPUs (Intel Xeon).", "r²SCAN DFPT permittivity and Born charges with their ground state (20 atoms, 36 k-points, further k-points of its own for the field's response): 85 s on 16 vCPUs (AMD EPYC).", "Together these used 7.9 vCPU-hours."]}}